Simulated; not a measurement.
{"formula": "Ag2PbAuCl8", "space_group": "P2/m", "property": "magnetic ground state among collinear orders", "method": {"name": "r²SCAN+rVV10", "program": "dft", "known_error": "On oxides and halides that come out as metals without a U in our tests, it told rightly whether a magnet has a net moment or is an antiferromagnet in 25 of 44, and gave moments to 32 of 38 that have no magnetic order. Its competing phases and elements may have used any of our builds. Put on one zero, their energies agreed within 0.13 meV per atom in nine of ten, but about one magnetic run in fifty ended in another state."}, "notes": ["The moments are spins alone, and a site's is that within a sphere whose radius is about 0.4 of its atom's shortest bond.", "A label such as Cl1 counts that element's sites, in the structure's order.", "The values with spin–orbit coupling rest on a further run, with no atom moved and the spins started along c. All the others leave it out.", "Without a U, r²SCAN+rVV10 can turn an insulating oxide or halide with moments into a metal.", "r²SCAN+rVV10 can give a metal moments that are too large, or that the real one lacks, and can choose the wrong order."], "caution": "Some of these results are doubtful; see the notes after them.", "values": {"magnetic_order": "ferromagnetic", "kind_of_order_is_decided_in_this_method": false, "net_moment_μB_per_formula_unit": 1.08, "magnetisation_T": 0.04, "site_moments_μB": {"Ag": 0.2, "Au": 0.05, "Cl1": 0.09, "Cl2": 0.18}, "spin_polarisation_at_fermi_level_percent": -45, "with_spin_orbit": {"sizes_of_spin_moments_μB": {"Ag": 0.19, "Cl": {"from": 0.01, "to": 0.18}}, "net_spin_moment_μB_per_formula_unit": 1.04}, "without_it_on_the_same_k_points": {"sizes_of_spin_moments_μB": {"Ag": 0.2, "Cl": {"from": 0.01, "to": 0.18}}, "net_spin_moment_μB_per_formula_unit": 1.08}, "list_of_orders": [{"order": "parallel spins", "energy_meV_per_magnetic_atom": 0}, {"order": "spins opposed in none of the Ag–Ag pairs at 3.76 Å, all at 6.01 Å and all at 6.75 Å", "energy_meV_per_magnetic_atom": 0.2}, {"order": "spins opposed in none of the Ag–Ag pairs at 3.76 Å, all at 6.01 Å and none at 6.75 Å", "energy_meV_per_magnetic_atom": 6.4}, {"order": "spins opposed in none of the Ag–Ag pairs at 3.76 Å, none at 6.01 Å and all at 6.75 Å", "energy_meV_per_magnetic_atom": 7.1}, {"order": "spins opposed in all of the Ag–Ag pairs at 3.76 Å, all at 6.01 Å and all at 6.75 Å", "energy_meV_per_magnetic_atom": 11.8}]}, "structure": {"cell": {"a": 6.007, "b": 7.787, "c": 6.753, "beta": 89.84}, "sites": [["Ag", "2i", 0, 0.2589, 0], ["Pb", "1g", 0.5, 0, 0.5], ["Au", "1h", 0.5, 0.5, 0.5], ["Cl", "2m", 0.2062, 0, 0.1591], ["Cl", "2n", 0.2322, 0.5, 0.1378], ["Cl", "4o", 0.2623, 0.2945, 0.6415]], "relaxed_in": "r²SCAN+rVV10", "starting_structure": "a calculated one from the Alexandria database"}, "ground_state": {"method": "r²SCAN+rVV10", "program": "dft", "energy_above_hull_meV_per_atom": 86}, "notes_on_the_results": {"notes": ["By their coarse meshes of k-points, the list's energies can be several meV off.", "The polarisation is averaged over about 0.1 eV, and is negative since it favours the minority spin.", "The crystal's strongest bonds, judged by their lengths, formed layers before its relaxation, and now form a three-dimensional network.", "The magnetic order is undecided, since the lowest states are too close to rank with confidence. One of them has opposed spins and no net moment, and the values are for another.", "This is the lowest state found from 17 collinear starts. The list's distances and energies, per Ag, are from rougher runs with fewer k-points, on the structure relaxed from parallel spins. With the full k-points, and relaxed only where that promised a gain, the best other state lies 0.1 meV per Ag higher. The list leaves out the state without moments, which lies at +27.", "The majority spin has a gap of 0.14 eV, with the Fermi level within 0.05 eV of its upper edge."]}}